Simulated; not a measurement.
{"formula": "Ag2CdSiTeS3", "space_group": "Cm", "property": "effective masses", "method": {"name": "r²SCAN without spin–orbit coupling or phonons, as the bare bands' conductivity masses, averaged over each edge's carriers at 300 K", "program": "The DFT code and BoltzTraP2 26.3.1", "known_error": "In our tests against HSE06 with spin–orbit coupling, r²SCAN's mean masses were 8% off for the electrons of 12 semiconductors and 13% off for the holes of nine, which were mostly too light."}, "notes": ["A carrier's mass is the harmonic mean over directions.", "The distance to the next band is the least at one k-point, among the states within 0.1 eV of the edge.", "Coordinates of k are in the reciprocal axes of the conventional cell.", "The remaining notes are on the crystal's structure and ground state.", "r²SCAN puts Cu's and Ag's filled d levels too high, so such a compound's gap is typically 0.6 to 1.1 eV too narrow, and can close."], "structure": {"cell": {"a": 8.236, "b": 7.94, "c": 7.135, "beta": 123.92}, "sites": [["Ag", "4b", 0, 0.2085, 0], ["Cd", "2a", 0.4714, 0, 0.4702], ["Si", "2a", 0.9532, 0, 0.4617], ["Te", "2a", 0.3198, 0, 0.7367], ["S", "2a", 0.8454, 0, 0.6725], ["S", "4b", 0.3625, 0.2832, 0.2453]], "relaxed_in": "r²SCAN", "starting_structure": "a calculated one from the Open Quantum Materials Database"}, "values": {"electron_mass_mₑ": 0.2, "electron_masses_by_direction_mₑ": {"at 20° from a": 0.19, "along b": 0.2, "at 20° from the normal to the ab plane": 0.22}, "electron_density_of_states_mass_mₑ": 0.2, "effective_density_of_conduction_states_at_300_K_per_cm3": 2.2e+18, "conduction_bottom_at": "Γ", "distance_to_the_next_conduction_band_eV": 1.31, "hole_mass_mₑ": 0.86, "hole_masses_by_direction_mₑ": {"along b": 0.41, "at 18° from the normal to the ab plane": 1.5, "at 18° from a": 2.3}, "hole_density_of_states_mass_mₑ": 1.7, "effective_density_of_valence_states_at_300_K_per_cm3": 5.8e+19, "valence_top_at": "near k = (0.75, 0, −0.17)", "distance_to_the_next_valence_band_eV": 0.72}, "ground_state": {"method": "r²SCAN", "program": "dft", "energy_above_hull_meV_per_atom": 72, "magnetic_order": "none"}, "run_times": {"this_property": ["r²SCAN single point with band energies, 3 runs (8 atoms, 128 k-points): from 11 s (bands at 1 k-point) to 24 s (bands at 72 k-points) on 4 vCPUs (AMD EPYC), summing to 50 s.", "r²SCAN single point with band energies, 4 runs (8 atoms, 128 k-points): from 13 s to 21 s (both of those: bands at 320 k-points) on 16 vCPUs (AMD EPYC), summing to 65 s.", "BoltzTraP2, band interpolation and Boltzmann transport (8 atoms, 2 bands, 610 irreducible k-points): 28 s on 4 vCPUs (AMD EPYC).", "Together these used 23 vCPU-minutes."]}}